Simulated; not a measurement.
{"conductor": "Ru (hcp)", "boundary": "Σ13 (0001) twist boundary", "disorientation_deg": 27.8, "series": ["The resistance of grain boundaries in Ru (hcp): twist on (0001)", "The resistance of the Σ13 (0001) twist boundary in hcp conductors"], "method": "Landauer transmission at zero bias between two semi-infinite perfect crystals, from plane-wave PAW DFT in our DFT code, in r²SCAN, PBEsol and LAK (the meta-GGA of Lebeda, Aschebrock and Kümmel), all on one structure. The junction's potential comes from a slab of 299 atoms, with about 15 Å or more of each crystal, k-points that span 38 Å or more, a Gaussian smearing of 0.1 eV and no search for lower electronic states. Each crystal's potential comes from a bulk run of its own. The plane waves fade out smoothly around 450 eV in r²SCAN, 360 eV in PBEsol and 570 eV in LAK. The conductance per area, G, is averaged over the electrons' energies at 300 K, with the atoms at rest, and is summed over 352 inequivalent k-points in r²SCAN, which the program refined. With G₁ and G₂ the perfect crystals' ballistic conductances, the specific resistance is 1/G − (1/G₁ + 1/G₂)/2, a formula that takes the arriving electrons' directions to be randomised. 1 fΩ m² is 10⁻¹⁵ Ω m². In r²SCAN, PBEsol and LAK we left out the program's second self-consistent run, at 300 K and on refined k-points.", "structure_found_by": "The clean boundary is flat, ordered and at 0 K. 4,641 trials on interatomic potentials, ranked by the learned potential PET-MAD, proposed its forms. r²SCAN relaxed the best in a periodic bicrystal, whose boundaries are about 13 Å apart, and this is the lowest that ended soundly, or the simplest that ties with it. It was then set between two perfect crystals at r²SCAN's lattice, which were held at the offset of that bicrystal's grains, and r²SCAN relaxed the 17 Å between them again, in a slab with about 7 Å or more of each.", "tests": "On 15 ordered grain boundaries in 11 conductors, 25 Å of each crystal in the slab changed the resistance by at most 0.5%. Relaxing a region about 10 Å thicker around each of those boundaries changed its resistance by at most 2%. As a second code, SIESTA with TBtrans repeated 200 of our smaller ordered boundaries in PBEsol, on the same structures and by the same formula. Of those, 95 had a guest, and 183 were drawn at random. It gave no result on 2 more. Our DFT code's whole resistance differed from SIESTA's by a median 1.3%, and by at most 20%.", "lab_check": "This method missed its lab check. As a share of what measured polycrystals show for each boundary crossed, which is itself uncertain by up to twofold, the median resistance of clean coincidence boundaries was about 90% in Al, 20% in Cu and 20% in Ni. Against less certain measurements it was about 50% in Au and 80% in Mo. Aluminium's coherent twin resisted 9 times as much as in its one measurement, in each of two programs. Earlier studies by this method missed too, as real boundaries in bulk metals resisted more than the calculated ones.", "results": {"r²SCAN": {"specific_resistance_fOhm_m2": 0.611, "conductance_per_fOhm_m2": 0.8306, "perfect_crystal's_ballistic_conductance_per_fOhm_m2": 1.69, "percent_of_channels_reflected": 50.8, "percent_that_must_reflect_for_want_of_a_channel_at_the_same_wavevector_of_this_cell": 3.0, "program's_estimate_of_the_k_sum's_error_in_the_conductance_percent": 0.6}, "PBEsol": {"specific_resistance_fOhm_m2": 0.611, "conductance_per_fOhm_m2": 0.8278, "perfect_crystal's_ballistic_conductance_per_fOhm_m2": 1.68, "percent_of_channels_reflected": 50.6, "percent_that_must_reflect_for_want_of_a_channel_at_the_same_wavevector_of_this_cell": 3.0, "program's_estimate_of_the_k_sum's_error_in_the_conductance_percent": 0.5}, "LAK": {"specific_resistance_fOhm_m2": 0.615, "conductance_per_fOhm_m2": 0.8297, "perfect_crystal's_ballistic_conductance_per_fOhm_m2": 1.69, "percent_of_channels_reflected": 51.0, "percent_that_must_reflect_for_want_of_a_channel_at_the_same_wavevector_of_this_cell": 3.0, "program's_estimate_of_the_k_sum's_error_in_the_conductance_percent": 0.7}}, "range_across_methods_as_percent_of_their_mean": 0.6, "resistivity_that_one_such_boundary_across_a_line_every_10_nm_would_add_uOhm_cm": {"r²SCAN": 6.11, "PBEsol": 6.11, "LAK": 6.15}, "copper_calculated_likewise": {"boundary": "Σ5 (210)[001] symmetric tilt boundary", "specific_resistance_fOhm_m2": {"r²SCAN": 0.142, "PBEsol": 0.14, "LAK": 0.146}, "this_boundary's_over_that": {"r²SCAN": 4.3, "PBEsol": 4.4, "LAK": 4.2}}, "the_boundary": {"about": "In r²SCAN, for the clean boundary in the periodic bicrystal. A bond joins atoms within 3.24 Å. An atom is disturbed if its neighbours lie, as a root mean square, over a tenth of the shortest bond from their places in either grain.", "lattice_constants_A": [2.704, 2.704, 4.262], "energy_J_m2": 1.15, "excess_volume_A3_per_A2": 0.13, "repeat's_area_A2": 82.3, "the_boundary's_plane_is": "no mirror or glide plane", "disturbed_atoms_per_nm2": 31.6, "net_bonds_missing_per_nm2": 6.1, "shortest_distances_A": {"bicrystal": {"Ru–Ru": 2.44}, "bulk": {"Ru–Ru": 2.64}}}, "its_electrons": {"method": "r²SCAN", "percent_reflected_at_0.15_eV_below_the_Fermi_level_at_it_and_0.15_eV_above": [51, 51, 50], "least_and_most_Bader_charge_e": {"between_the_crystals": {"Ru": [-0.05, 0.02]}, "in_the_lower_crystal": {"Ru": 0.0}}}, "structure": {"repeat_in_the_plane_A": [[9.7498, 0.0, 0.0], [4.8749, 8.4436, 0.0]], "lower_crystal": {"fills_the_heights_below_A": 4.329, "vectors_A": [[2.6249, -0.6495, 0.0], [-0.75, 2.598, 0.0], [0.0, 0.0, 4.2623]], "atoms_A": [["Ru", 6.187, 2.49, 5.394], ["Ru", 7.312, 1.407, 7.525]]}, "atoms_between_A": [["Ru", 6.187, 2.49, 5.403], ["Ru", 5.437, 5.087, 5.395], ["Ru", 4.688, 7.685, 5.4], ["Ru", 8.813, 1.84, 5.396], ["Ru", 8.062, 4.437, 5.403], ["Ru", 7.313, 7.036, 5.401], ["Ru", 1.688, 1.191, 5.399], ["Ru", 10.687, 3.788, 5.395], ["Ru", 9.939, 6.387, 5.398], ["Ru", 4.313, 0.54, 5.395], ["Ru", 3.563, 3.139, 5.406], ["Ru", 12.564, 5.736, 5.4], ["Ru", 11.813, 8.336, 5.399], ["Ru", 8.442, 5.952, 7.529], ["Ru", 12.931, 7.254, 7.537], ["Ru", 4.687, 2.049, 7.54], ["Ru", 2.063, 2.711, 7.542], ["Ru", 6.56, 4.004, 7.545], ["Ru", 7.32, 1.412, 7.544], ["Ru", 11.066, 5.301, 7.546], ["Ru", 9.941, 0.749, 7.546], ["Ru", 2.807, 0.11, 7.546], ["Ru", 5.814, 6.606, 7.548], ["Ru", 3.942, 4.653, 7.547], ["Ru", 10.316, 7.902, 7.546], ["Ru", 9.185, 3.353, 7.547], ["Ru", 5.443, 5.092, 9.626], ["Ru", 4.307, 0.525, 9.631], ["Ru", 10.674, 3.794, 9.648], ["Ru", 8.827, 1.831, 9.657], ["Ru", 9.958, 6.386, 9.653], ["Ru", 11.81, 8.355, 9.663], ["Ru", 8.054, 4.434, 9.67], ["Ru", 7.317, 7.041, 9.673], ["Ru", 12.564, 5.724, 9.672], ["Ru", 3.573, 3.134, 9.68], ["Ru", 4.675, 7.674, 9.681], ["Ru", 1.692, 1.201, 9.677], ["Ru", 6.188, 2.487, 9.679], ["Ru", 8.471, 5.951, 11.716], ["Ru", 4.688, 1.998, 11.738], ["Ru", 12.855, 7.239, 11.741], ["Ru", 2.065, 2.774, 11.743], ["Ru", 3.968, 4.645, 11.761], ["Ru", 6.544, 3.996, 11.771], ["Ru", 9.996, 0.691, 11.767], ["Ru", 5.832, 6.634, 11.773], ["Ru", 7.346, 1.479, 11.776], ["Ru", 9.139, 3.34, 11.776], ["Ru", 10.321, 7.901, 11.778], ["Ru", 2.767, 0.104, 11.797], ["Ru", 11.091, 5.287, 11.817], ["Ru", 5.551, 5.289, 14.032], ["Ru", 4.128, 0.105, 14.051], ["Ru", 6.32, 7.905, 14.068], ["Ru", 7.507, 3.345, 14.07], ["Ru", 9.299, 1.484, 14.068], ["Ru", 10.813, 6.638, 14.074], ["Ru", 6.647, 0.693, 14.076], ["Ru", 10.097, 3.999, 14.077], ["Ru", 2.928, 4.646, 14.085], ["Ru", 4.827, 2.777, 14.097], ["Ru", 13.537, 7.243, 14.1], ["Ru", 2.205, 2.004, 14.106], ["Ru", 8.174, 5.956, 14.126], ["Ru", 10.456, 2.489, 16.167], ["Ru", 5.203, 1.202, 16.169], ["Ru", 11.968, 7.678, 16.164], ["Ru", 3.322, 3.136, 16.166], ["Ru", 4.08, 5.728, 16.173], ["Ru", 9.327, 7.044, 16.172], ["Ru", 8.589, 4.438, 16.175], ["Ru", 4.832, 8.356, 16.183], ["Ru", 6.687, 6.388, 16.192], ["Ru", 7.819, 1.835, 16.188], ["Ru", 5.967, 3.796, 16.197], ["Ru", 2.587, 0.529, 16.214], ["Ru", 11.202, 5.094, 16.22], ["Ru", 7.459, 3.354, 18.303], ["Ru", 6.328, 7.904, 18.305], ["Ru", 10.831, 6.608, 18.303], ["Ru", 2.952, 4.654, 18.305], ["Ru", 4.086, 0.111, 18.304], ["Ru", 6.702, 0.751, 18.304], ["Ru", 5.578, 5.302, 18.303], ["Ru", 9.323, 1.414, 18.307], ["Ru", 10.084, 4.007, 18.305], ["Ru", 4.831, 2.713, 18.309], ["Ru", 2.207, 2.051, 18.312], ["Ru", 13.462, 7.256, 18.314], ["Ru", 8.202, 5.954, 18.321], ["Ru", 6.704, 6.387, 20.446], ["Ru", 4.831, 8.336, 20.446], ["Ru", 7.831, 1.841, 20.449], ["Ru", 5.956, 3.79, 20.449], ["Ru", 4.081, 5.737, 20.445], ["Ru", 11.955, 7.686, 20.445], ["Ru", 5.206, 1.191, 20.446], ["Ru", 3.331, 3.14, 20.44], ["Ru", 11.206, 5.088, 20.45], ["Ru", 9.332, 7.038, 20.445], ["Ru", 2.581, 0.541, 20.45], ["Ru", 10.455, 2.49, 20.443], ["Ru", 8.582, 4.437, 20.442]], "upper_crystal": {"fills_the_heights_above_A": 21.51, "vectors_A": [[2.6249, 0.6495, 0.0], [-1.875, 1.9485, 0.0], [0.0, 0.0, 4.2623]], "atoms_A": [["Ru", 6.706, 6.387, 16.182], ["Ru", 8.206, 5.954, 18.314]]}}, "run_times": ["r²SCAN relaxation between two leads, in our DFT code (195 atoms): 341 s on 32 vCPUs (Intel Xeon).", "r²SCAN transmission in our DFT code (299 atoms): 589 s on one H100.", "PBEsol transmission in our DFT code (299 atoms): 527 s on one H100.", "LAK transmission in our DFT code (299 atoms): 632 s on one H100."]}